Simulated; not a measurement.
{"formula": "La3IrPd", "space_group": "P-1", "property": "electric field gradients and quadrupole couplings", "method": {"name": "r²SCAN", "program": "our DFT code", "known_error": "These runs use's own PAW data, which differ from the ground state's."}, "notes": ["The gradients are for atoms at rest. Vzz is the tensor's principal value of largest size. A coupling is the size of eQVzz/h, for the isotope's tabulated quadrupole moment Q (Stone, IAEA, INDC(NDS)-0833, 2021). A site's number counts its element's sites in the structure's order.", "Spin–orbit coupling is left out, which can move the gradients at and beside Ir. In our tests it moved some heavy elements' by next to nothing, and Bi's in Bi₂Se₃ by over half.", "At La1, La2, La3 and Pd, a coarser mesh of k-points may change the gradient by up to a quarter, or by 0.04 × 10²¹ V/m² where it is small."], "caution": "Some of these results are doubtful; see the notes after them.", "structure": {"cell": {"a": 6.149, "b": 6.884, "c": 7.835, "alpha": 78.08, "beta": 88.57, "gamma": 65.04}, "sites": [["La", "2i", 0.0803, 0.1626, 0.1434], ["La", "2i", 0.2643, 0.17, 0.6547], ["La", "2i", 0.4438, 0.5025, 0.2334], ["Ir", "2i", 0.4027, 0.8499, 0.9579], ["Pd", "2i", 0.2238, 0.8254, 0.4733]], "relaxed_in": "r²SCAN", "starting_structure": "a calculated one from the Alexandria database"}, "values": {"sites": {"La1": {"Vzz_1e21_V_per_m2": -8.84, "asymmetry": 0.37, "isotope": "139La", "quadrupole_coupling_size_MHz": 44.0, "highest_NQR_line_MHz": 9.3}, "La2": {"Vzz_1e21_V_per_m2": -6.14, "asymmetry": 0.94, "isotope": "139La", "quadrupole_coupling_size_MHz": 30.6, "highest_NQR_line_MHz": 5.93}, "La3": {"Vzz_1e21_V_per_m2": 11.6, "asymmetry": 0.27, "isotope": "139La", "quadrupole_coupling_size_MHz": 57.6, "highest_NQR_line_MHz": 12.2}, "Ir": {"Vzz_1e21_V_per_m2": -39.2, "asymmetry": 0.55, "Vzz_axis": "at 82° to its shortest bond (to La)", "isotope": "191Ir", "quadrupole_coupling_size_MHz": 772, "highest_NQR_line_MHz": 405}, "Pd": {"Vzz_1e21_V_per_m2": 9.27, "asymmetry": 0.58, "isotope": "105Pd", "quadrupole_coupling_size_MHz": 148, "highest_NQR_line_MHz": 42.0}}}, "ground_state": {"method": "r²SCAN", "program": "our DFT code", "energy_above_hull_meV_per_atom": 56, "magnetic_order": "none"}, "notes_on_the_results": {"notes": ["By Löwdin's projections in our DFT code, Ir's d orbitals hold 8.05 electrons, and dxy + dx²−y² − (dxz + dyz)/2 − dz² is −0.03, with z along the axis of Vzz. These counts move charge from anions to cations, so they compare only between sites with like neighbours, and to about 0.03 electron. A positive imbalance makes Vzz more positive, but uneven p orbitals, which aren't counted, often outweigh it.", "The gradient at Pd is what is left of large parts that cancel. In our repeats of gradients over 0.3 × 10²¹ V/m² that passed our other checks, our DFT code's and VASP's sizes differed by over a quarter at 3 of 36 sites of Pd.", "The gradient at Ir is less sure than the known error says.", "Where the asymmetry is near 1, Vzz's sign and axis say little."]}, "run_times": {"this_property": ["Our DFT code, r²SCAN single point with electric field gradients (10 atoms, 1,512 k-points): 4.9 min on 16 vCPUs (Intel Xeon).", "Our DFT code, r²SCAN single point with electric field gradients on a coarser k-mesh as a check (10 atoms, 648 k-points): 60 s on 16 vCPUs (Intel Xeon).", "Our DFT code, r²SCAN single point (10 atoms, 336 k-points): 41 s on 16 vCPUs (Intel Xeon).", "Together these used 1.7 vCPU-hours."]}}